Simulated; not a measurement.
{"material": "amorphous SiO₂/largely crystalline HfO₂ with an oxide layer of 50% Ca and 50% Mg", "family": "dipole layers between amorphous silica and largely crystalline hafnia", "design": {"dopant": "Mg", "codopant": "Ca", "share": 50}, "added_cations_1e14_per_cm2": {"Ca": 3.63, "Mg": 3.63}, "method": "Learned potentials made this structure. NEP89 quenched the two films, and PET-MAD relaxed them, and then, with every mass set to 25 u, melted the middle of the stack at 5000 K, held it at 3200 K for 4.5 ps, cooled it to 1400 K in 9 ps and then to 100 K, and relaxed it. r²SCAN at 500 eV (PAW, Γ point, dipole correction) then relaxed it for up to 12 steps, towards 0.12 eV/Å. Atoms tagged 0 stayed where the potentials put them, and those tagged 2 moved as one body. The undoped stacks' and crystalline oxides' values were calculated beforehand in the DFT code, with the same PAW files. A threshold shift is the vacuum step of a blank, which is the same stack with a layer of HfO₂, less this stack's.", "check_against_measurements": "This method missed its check: for six elements, differences between mean shifts were 0.32 V off, where 0.25 was allowed and predicting no change gives 0.44. That supports a large change's direction, and not its size. The other quantities are unchecked. No measured shift was compared for Ca.", "limits": "There is no silicon channel, gate metal or fixed charge, and the layer was put at the interface by hand. The potentials have no explicit long-range electrostatics. PET-MAD's energies favour large dipoles more than r²SCAN's do, so it probably exaggerates differences between layers. The slab's free faces can set its gap. The melt's height is fixed by an assumed volume for each oxide, which the added thickness mostly repeats.", "note": "This is one small glass. Its step scatters from glass to glass by 0.6 to 1.2 V, depending on the layer, so only the mean of many is a prediction. A state's shares are as the DFT code divides it among the atoms, and another division would give other shares.", "zero_of_the_shifts": "The blank only adds HfO₂ to HfO₂, which should shift nothing, yet its vacuum step lies 0.26 ± 0.05 V from that of the stack with no layer, for an unknown cause. So the zero of these shifts is unsure by about that much, and those from the blank were mostly more negative than the measured ones.", "threshold_shift_of_all_cells_V": {"mean": -0.598, "standard_error": 0.076, "cells": 128, "mean_from_the_stack_with_no_layer": -0.333}, "r2SCAN": {"vacuum_step_hafnia_less_silica_eV": -0.959, "slab_gap_eV": 4.04, "highest_filled_state_shares": {"O": 0.93, "Si": 0.0, "Hf": 0.05, "Mg": 0.01, "Ca": 0.01}, "lowest_empty_state_shares": {"O": 0.39, "Si": 0.0, "Hf": 0.61, "Mg": 0.0, "Ca": 0.0}, "threshold_shift_V": -0.271, "largest_force_left_eV_per_angstrom": 0.281, "dopants": {"Ca": {"effective_coordination_number": 5.33, "oxygen_bond_angstrom": 2.369, "share_of_its_oxygens_on_Si": 0.37, "share_of_its_oxygens_on_Hf": 0.68}, "Mg": {"effective_coordination_number": 4.0, "oxygen_bond_angstrom": 2.016, "share_of_its_oxygens_on_Si": 0.53, "share_of_its_oxygens_on_Hf": 0.47}}, "Si_O_Si_bridges": 44, "oxygens_on_one_Si": 8, "O_O_bonds": 0}, "structure_from_the_learned_potentials": {"cell_angstrom": [10.5, 10.5, 28.0], "elements": "O Si O O Si Si O O O O O Si O Si O Si O O Si O O O O Si Si O Si O Si O Si O O O Si Si O O Si O O O Si O Si O Si Si Si O O O Si Si O O O Si O O O O O O O Si O O O O O O O O O Hf Hf O O O O O O O O Hf O O O O O O O Hf O O O O O O Hf Hf O O O O Hf O Hf Hf O O O Hf Hf O O O O Hf O O O Hf O Hf O O O Hf Hf Hf O Hf O Hf O Hf Hf Hf Hf O O Hf O O Mg Ca Mg O O Ca O O O Mg Mg Ca Ca O", "tags": "1000001100100110001011011011110010101011100100010011000011100010000010102122111222221221122212122111122111111221111212211121222222222211112211111111111111111111", "positions_angstrom": [[8.4, 9.49, 9.609], [5.124, 1.172, 6.168], [5.323, 3.706, 8.506], [8.865, 1.651, 5.871], [7.66, 2.62, 6.39], [10.136, 1.412, 6.841], [7.955, 1.016, 12.032], [3.742, 0.438, 10.45], [8.237, 4.099, 6.138], [4.528, 6.225, 8.512], [0.136, 7.795, 12.444], [8.641, 9.618, 7.998], [7.549, 8.554, 5.147], [3.006, 4.406, 14.061], [2.512, 3.961, 12.519], [0.167, 6.698, 8.532], [8.772, 8.165, 7.296], [3.753, 8.69, 8.973], [2.821, 9.981, 9.431], [9.89, 0.076, 7.72], [9.137, 3.754, 10.138], [4.275, 5.385, 14.003], [0.75, 8.021, 7.736], [10.496, 6.49, 11.542], [4.71, 0.157, 11.738], [2.434, 0.303, 8.032], [7.122, 8.84, 10.587], [8.033, 8.279, 11.744], [2.139, 4.307, 10.988], [3.38, 4.439, 9.971], [5.025, 7.752, 8.557], [9.002, 6.321, 5.328], [6.348, 1.901, 10.182], [10.246, 2.674, 7.87], [9.556, 1.234, 11.894], [6.013, 2.256, 8.703], [9.786, 2.757, 12.507], [3.163, 4.462, 7.109], [10.295, 2.742, 9.529], [1.339, 5.704, 11.192], [6.01, 9.872, 11.145], [3.552, 1.296, 5.788], [1.809, 5.321, 6.807], [3.599, 3.022, 14.647], [9.44, 5.14, 6.356], [1.423, 5.681, 8.36], [2.34, 0.419, 6.422], [8.896, 3.924, 11.739], [8.935, 7.883, 5.688], [7.305, 10.165, 7.274], [1.552, 9.534, 10.278], [7.314, 3.54, 12.097], [4.047, 4.688, 8.501], [1.264, 8.144, 6.187], [5.156, 1.198, 7.806], [0.493, 4.634, 6.086], [6.286, 7.861, 9.596], [6.752, 2.025, 11.704], [9.983, 1.315, 10.305], [9.471, 5.82, 7.834], [0.996, 1.225, 6.017], [10.416, 8.448, 5.283], [9.38, 5.413, 12.188], [2.024, 6.709, 5.94], [6.22, 2.295, 5.678], [6.49, 9.203, 6.226], [7.465, 2.416, 7.994], [5.609, 8.139, 7.081], [10.14, 7.118, 10.018], [2.268, 9.375, 5.9], [1.18, 3.242, 10.195], [5.518, 10.246, 5.491], [4.447, 4.914, 22.803], [2.761, 8.8, 15.295], [6.932, 10.163, 21.036], [8.406, 3.164, 22.423], [9.853, 6.863, 18.594], [5.607, 8.307, 19.313], [8.89, 7.837, 15.003], [1.682, 3.16, 21.037], [4.449, 8.412, 22.8], [6.929, 3.165, 21.04], [9.654, 3.172, 20.835], [4.45, 1.413, 22.8], [8.024, 10.373, 15.675], [5.817, 4.914, 21.33], [4.407, 10.166, 20.843], [2.742, 2.912, 17.403], [5.218, 1.441, 19.088], [1.682, 6.66, 21.039], [2.007, 1.408, 22.85], [9.702, 1.416, 22.789], [0.312, 1.402, 19.259], [0.568, 4.911, 21.322], [3.061, 0.063, 17.447], [7.261, 8.415, 22.851], [2.006, 4.908, 22.852], [0.47, 8.502, 19.197], [5.482, 6.461, 17.074], [4.989, 0.914, 15.511], [6.849, 4.921, 17.296], [0.571, 8.41, 21.32], [4.403, 6.666, 20.844], [3.104, 5.139, 18.44], [8.501, 6.147, 17.284], [0.245, 4.91, 19.054], [6.793, 1.284, 16.683], [3.234, 8.244, 18.369], [3.077, 1.538, 15.907], [0.572, 1.41, 21.319], [7.262, 1.413, 22.85], [6.101, 9.902, 17.372], [7.711, 2.419, 15.396], [9.727, 10.201, 18.654], [4.345, 3.298, 18.646], [2.007, 8.412, 22.85], [5.588, 4.901, 19.185], [6.931, 6.663, 21.041], [1.684, 10.161, 21.034], [1.544, 4.733, 17.158], [0.839, 6.758, 17.146], [6.025, 8.264, 15.015], [9.7, 4.916, 22.796], [9.653, 3.034, 18.668], [9.702, 8.412, 22.791], [8.408, 6.662, 22.424], [4.402, 3.169, 20.845], [9.654, 6.665, 20.835], [7.26, 4.913, 22.853], [3.152, 3.16, 22.429], [8.408, 10.162, 22.421], [5.819, 1.413, 21.329], [9.658, 10.164, 20.835], [3.154, 10.16, 22.426], [8.583, 8.553, 18.188], [7.541, 8.596, 16.296], [10.488, 3.452, 16.854], [4.43, 6.695, 18.739], [3.154, 6.66, 22.429], [5.82, 8.414, 21.328], [4.603, 9.979, 18.656], [7.929, 3.827, 18.527], [6.987, 5.152, 15.272], [1.859, 8.839, 17.013], [1.554, 0.962, 14.861], [8.547, 1.261, 17.963], [10.249, 9.15, 10.755], [5.852, 3.33, 14.445], [4.626, 9.538, 14.795], [5.389, 1.573, 12.44], [0.267, 10.059, 16.969], [1.783, 9.683, 13.402], [10.156, 10.402, 12.55], [3.977, 9.927, 12.943], [5.592, 3.217, 17.053], [8.989, 8.715, 13.333], [5.466, 6.449, 15.045], [9.22, 5.706, 15.18], [9.864, 1.374, 15.631], [1.838, 4.892, 15.125]]}, "structure_after_r2SCAN": {"cell_angstrom": [10.5, 10.5, 28.0], "elements": "O Si O O Si Si O O O O O Si O Si O Si O O Si O O O O Si Si O Si O Si O Si O O O Si Si O O Si O O O Si O Si O Si Si Si O O O Si Si O O O Si O O O O O O O Si O O O O O O O O O Hf Hf O O O O O O O O Hf O O O O O O O Hf O O O O O O Hf Hf O O O O Hf O Hf Hf O O O Hf Hf O O O O Hf O O O Hf O Hf O O O Hf Hf Hf O Hf O Hf O Hf Hf Hf Hf O O Hf O O Mg Ca Mg O O Ca O O O Mg Mg Ca Ca O", "tags": "1000001100100110001011011011110010101011100100010011000011100010000010102122111222221221122212122111122111111221111212211121222222222211112211111111111111111111", "positions_angstrom": [[8.426, 9.443, 9.598], [5.124, 1.172, 6.168], [5.323, 3.706, 8.506], [8.865, 1.651, 5.871], [7.66, 2.62, 6.39], [10.136, 1.412, 6.841], [8.007, 0.914, 11.934], [3.718, 0.402, 10.43], [8.237, 4.099, 6.138], [4.528, 6.225, 8.512], [0.131, 7.682, 12.46], [8.641, 9.618, 7.998], [7.549, 8.554, 5.147], [3.153, 3.904, 13.866], [2.599, 3.578, 12.348], [0.167, 6.698, 8.532], [8.772, 8.165, 7.296], [3.753, 8.69, 8.973], [2.779, 9.95, 9.432], [9.89, 0.076, 7.72], [9.156, 3.738, 10.101], [4.504, 4.77, 13.816], [0.75, 8.021, 7.736], [10.503, 6.379, 11.564], [4.733, 0.026, 11.648], [2.434, 0.303, 8.032], [7.161, 8.777, 10.537], [8.07, 8.221, 11.702], [2.151, 4.172, 10.933], [3.383, 4.448, 9.953], [5.025, 7.752, 8.557], [9.002, 6.321, 5.328], [6.332, 1.811, 10.143], [10.246, 2.674, 7.87], [9.607, 1.178, 11.863], [6.013, 2.256, 8.703], [9.797, 2.719, 12.462], [3.163, 4.462, 7.109], [10.292, 2.702, 9.507], [1.334, 5.527, 11.314], [6.053, 9.835, 11.006], [3.552, 1.296, 5.788], [1.809, 5.321, 6.807], [3.632, 2.49, 14.481], [9.44, 5.14, 6.356], [1.423, 5.681, 8.36], [2.34, 0.419, 6.422], [8.867, 3.85, 11.695], [8.935, 7.883, 5.688], [7.305, 10.165, 7.274], [1.526, 9.451, 10.291], [7.303, 3.422, 12.016], [4.047, 4.688, 8.501], [1.264, 8.144, 6.187], [5.156, 1.198, 7.806], [0.493, 4.634, 6.086], [6.312, 7.79, 9.566], [6.787, 1.893, 11.641], [9.991, 1.284, 10.266], [9.471, 5.82, 7.834], [0.996, 1.225, 6.017], [10.416, 8.448, 5.283], [9.343, 5.331, 12.178], [2.024, 6.709, 5.94], [6.22, 2.295, 5.678], [6.49, 9.203, 6.226], [7.465, 2.416, 7.994], [5.609, 8.139, 7.081], [10.179, 7.026, 10.045], [2.268, 9.375, 5.9], [1.213, 3.177, 10.07], [5.518, 10.246, 5.491], [4.741, 4.265, 22.409], [2.973, 8.163, 14.934], [7.225, 9.513, 20.641], [8.7, 2.514, 22.028], [10.14, 6.232, 18.269], [5.903, 7.699, 18.933], [8.949, 7.032, 14.884], [1.975, 2.51, 20.642], [4.743, 7.762, 22.405], [7.222, 2.515, 20.646], [9.947, 2.522, 20.441], [4.743, 0.764, 22.406], [8.174, 9.515, 15.262], [6.11, 4.265, 20.936], [4.7, 9.516, 20.448], [2.94, 2.247, 17.19], [5.488, 0.783, 18.673], [1.975, 6.01, 20.644], [2.301, 0.758, 22.456], [9.995, 0.766, 22.394], [0.581, 0.729, 18.853], [0.862, 4.261, 20.927], [3.228, -0.599, 17.15], [7.555, 7.765, 22.457], [2.3, 4.258, 22.457], [0.778, 7.874, 18.81], [6.033, 6.058, 16.719], [5.176, 0.313, 15.209], [7.149, 4.243, 16.977], [0.865, 7.76, 20.925], [4.696, 6.016, 20.45], [3.484, 4.553, 17.934], [8.785, 5.45, 17.045], [0.554, 4.24, 18.681], [7.088, 0.476, 16.216], [3.542, 7.558, 17.946], [3.267, 0.897, 15.652], [0.865, 0.76, 20.924], [7.556, 0.763, 22.456], [6.243, 9.159, 16.936], [7.894, 1.648, 14.934], [9.999, 9.534, 18.251], [4.618, 2.653, 18.27], [2.301, 7.762, 22.456], [5.897, 4.287, 18.782], [7.224, 6.013, 20.646], [1.978, 9.511, 20.639], [1.809, 4.098, 16.864], [1.084, 6.123, 16.815], [6.303, 7.661, 14.526], [9.994, 4.266, 22.402], [9.939, 2.344, 18.26], [9.995, 7.762, 22.397], [8.701, 6.012, 22.029], [4.695, 2.519, 20.451], [9.948, 6.015, 20.44], [7.553, 4.263, 22.459], [3.446, 2.51, 22.035], [8.701, 9.512, 22.026], [6.112, 0.763, 20.934], [9.951, 9.514, 20.44], [3.447, 9.51, 22.032], [8.82, 7.882, 17.932], [7.597, 7.656, 16.193], [10.736, 2.823, 16.46], [4.798, 6.088, 18.343], [3.447, 6.01, 22.035], [6.113, 7.764, 20.934], [4.813, 9.345, 18.284], [8.176, 3.032, 18.113], [7.284, 4.453, 14.976], [2.094, 8.143, 16.644], [1.752, 0.366, 14.633], [8.85, 0.553, 17.479], [10.186, 9.048, 10.905], [5.909, 2.709, 14.345], [4.834, 8.909, 14.465], [5.427, 1.407, 12.378], [0.473, 9.316, 16.546], [1.874, 9.234, 13.103], [10.249, 10.399, 12.548], [4.077, 9.619, 12.761], [5.805, 2.629, 16.675], [8.557, 8.389, 13.572], [5.875, 5.814, 14.566], [9.608, 5.008, 14.916], [10.082, 0.662, 15.218], [1.968, 4.457, 14.853]]}, "run_times": ["melt and quench of 2 cells with the learned potential PET-MAD, 64 runs (160 atoms): 2,110 to 10,808 s each on 4 vCPUs (AMD EPYC, Intel Xeon).", "r²SCAN relaxation, 128 runs (160 atoms): 82 to 822 s each on 16 vCPUs (AMD EPYC, Intel Xeon).", "HSE06 single point, 4 runs (160 atoms): 378 to 899 s each on 16 vCPUs (AMD EPYC, Intel Xeon)."]}